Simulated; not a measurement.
{"formula": "Sr2Ag(AsO4)2", "space_group": "C2/m", "property": "a calculation that gave no result", "of": {"calculation": "magnetocrystalline anisotropy", "settings": {"functional": "r2SCAN", "self-consistent": false}}, "method": {"name": "magnetocrystalline anisotropy, for the crystal as relaxed in r²SCAN", "program": "dft"}, "notes": ["The remaining notes are on the crystal's structure and ground state.", "r²SCAN can choose the wrong magnetic order, or give one to a crystal that really has none."], "caution": "The crystal's structure or ground state is in some doubt; see the notes after the results.", "structure": {"cell": {"a": 12.043, "b": 5.409, "c": 6.699, "beta": 108.06}, "sites": [["Ag", "2a", 0, 0, 0], ["Sr", "4i", 0.3319, 0, 0.2792], ["As", "4i", 0.3494, 0, 0.7798], ["O", "4i", 0.216, 0, 0.6024], ["O", "4i", 0.4536, 0, 0.6644], ["O", "8j", 0.142, 0.2522, 0.0565]], "relaxed_in": "r²SCAN", "starting_structure": "a calculated one, made by putting other elements into a structure from the Materials Project or the Crystallography Open Database and relaxing it with the learned potential PET-OMat"}, "ground_state": {"method": "r²SCAN", "program": "dft", "energy_above_hull_meV_per_atom": 21, "magnetic_order": "antiferromagnetic"}, "notes_on_the_results": {"notes": ["The anisotropy is not settled, since second variation couldn't be solved, and self-consistent runs alone aren't made for an order of so low a symmetry. The finest k-mesh has 48 points, with a smearing of 0.05 eV.", "The remaining notes are on the crystal's structure and ground state.", "Without a U, the gap in r²SCAN of a compound with moments on an open d shell can be several times too narrow."]}, "run_times": {"this_calculation": ["r²SCAN single point with force-theorem magnetic anisotropy, stopped by an error (26 atoms, 48 k-points, spin-polarised): 1.9 min on 16 vCPUs (AMD EPYC).", "r²SCAN single point (26 atoms, 48 k-points, spin-polarised): 44 s on 16 vCPUs (AMD EPYC).", "pymatgen, Ewald sums of magnetic dipoles: 1 s on 4 vCPUs (AMD EPYC).", "Together these used 41 vCPU-minutes."]}}